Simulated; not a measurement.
{"formula": "BaCoF4", "space_group": "Cc", "property": "infrared spectrum", "method": {"name": "PBEsol+U (U = 3.32 eV on Co), from the harmonic vibrations at Γ and the Born charges", "program": "dft", "known_error": "In our tests of r²SCAN on 200 measured infrared and Raman lines of 41 crystals, half of the frequencies were within 1.6% and nine in ten within 7%, soft ones worst, but no intensity was compared with a measurement; none of those tests was in PBEsol+U."}, "notes": ["By symmetry, the optical modes are 16A′ + 17A″, seen in both Raman and infrared spectra.", "The magnetic order has less symmetry than the atoms, and the modes are averaged over its domains, so any splitting that it causes is left out.", "The lines are at their harmonic, transverse frequencies. Stability away from Γ wasn't calculated. Only some are described one by one, mostly the strongest. Intensities are areas, averaged over directions and for a mole of the formula as it's written. A relative one has the largest as 100. Brackets give the direction of the field that is absorbed. Only the main shares of the kinetic energy are given. A line with no motion named may still stretch bonds.", "The remaining notes are on the crystal's structure and ground state.", "In our tests on five chlorides and bromides, the gap in r²SCAN with a U was up to 1.5 eV too narrow. We have tested no fluoride, whose gap may be several eV too narrow.", "r²SCAN+U can choose the wrong magnetic order, or give one to a crystal that really has none.", "With a U, an order of the d orbitals can distort a crystal far more than it really does."], "caution": "Some of these results are doubtful; see the notes after them.", "values": {"infrared_active_lines": 33, "strongest_line_cm-1": 217, "its_intensity_km_per_mol": 162, "total_intensity_km_per_mol": 1392, "highest_polar_longitudinal_frequency_cm-1": 490, "lines": [{"frequency_cm-1": 45, "symmetry": "A″ (∥ b)", "relative_intensity": 31, "raman_active": true, "kinetic_energy": "Ba 58%, F 34%"}, {"frequency_cm-1": 207, "symmetry": "A′ (⊥ b)", "relative_intensity": 85, "raman_active": true, "kinetic_energy": "F 76%, Co 21%"}, {"frequency_cm-1": 217, "symmetry": "A′ (⊥ b)", "relative_intensity": 100, "raman_active": true, "kinetic_energy": "F 79%, Co 17%"}, {"frequency_cm-1": 226, "symmetry": "A″ (∥ b)", "relative_intensity": 49, "raman_active": true, "kinetic_energy": "F 75%, Co 25%"}, {"frequency_cm-1": 278, "symmetry": "A′ (⊥ b)", "relative_intensity": 76, "raman_active": true, "kinetic_energy": "F 77%, Co 23%"}, {"frequency_cm-1": 355, "symmetry": "A′ (⊥ b)", "relative_intensity": 81, "raman_active": true, "kinetic_energy": "F 91%", "motion": "stretches Co–F"}, {"frequency_cm-1": 369, "symmetry": "A″ (∥ b)", "relative_intensity": 60, "raman_active": true, "kinetic_energy": "F 67%, Co 32%", "motion": "stretches Co–F"}, {"frequency_cm-1": 421, "symmetry": "A′ (⊥ b)", "relative_intensity": 59, "raman_active": true, "kinetic_energy": "F 83%, Co 17%", "motion": "stretches Co–F"}, {"frequency_cm-1": 428, "symmetry": "A′ (⊥ b)", "relative_intensity": 38, "raman_active": true, "kinetic_energy": "F 81%, Co 19%", "motion": "stretches Co–F"}, {"frequency_cm-1": 472, "symmetry": "A″ (∥ b)", "relative_intensity": 17, "raman_active": true, "kinetic_energy": "F 96%", "motion": "stretches Co–F"}], "all_absorbing_lines_cm-1": [45, 68, 77, 86, 92, 111, 129, 136, 146, 152, 166, 178, 184, 190, 191, 197, 207, 217, 226, 238, 239, 248, 248, 278, 305, 310, 348, 355, 369, 396, 421, 428, 472], "their_relative_intensities": [31, 5, 0, 12, 7, 15, 1, 25, 10, 35, 0, 0, 4, 8, 1, 0, 85, 100, 49, 6, 21, 26, 1, 76, 19, 31, 1, 81, 60, 37, 59, 38, 17]}, "structure": {"cell": {"a": 4.199, "b": 14.545, "c": 5.872, "beta": 90.09}, "sites": [["Ba", "4a", 0, 0.1463, 0], ["Co", "4a", 0.0032, 0.412, 0.9576], ["F", "4a", 0, 0.3335, 0.2348], ["F", "4a", 0.0028, 0.0781, 0.4491], ["F", "4a", 0.0071, 0.4714, 0.6395], ["F", "4a", 0.4976, 0.2004, 0.2587]], "relaxed_in": "r²SCAN+U (U = 2.3 eV on Co)", "starting_structure": "a measured one from the Crystallography Open Database"}, "ground_state": {"method": "r²SCAN+U", "program": "dft", "energy_above_hull_meV_per_atom": 1, "magnetic_order": "antiferromagnetic"}, "notes_on_the_results": {"notes": ["Perturbation theory here doesn't take r²SCAN+U with spin, so the crystal was relaxed again in PBEsol+U, with a U of 3.32 eV on Co. These results are for that crystal, and the structure that is given is the one from which it began. The new cell is 1.1% smaller, and its gap on the k-mesh is 3.33 eV.", "The second strongest line, at 207 cm⁻¹, is 85% as strong as the strongest, so a small error could make them change places.", "The Born charges, as means over directions and each element's atoms, are 2.71 for Ba, 2.21 for Co and −1.23 for F.", "The remaining notes are on the crystal's structure and ground state.", "The crystal's structure is within 0.1 Å of space group Cmc2_1.", "The crystal's relaxation began in space group Cmc2_1 with 12 atoms in the primitive cell, and didn't keep that symmetry."]}, "run_times": {"this_property": ["PBEsol+U single point, 4 runs (24 atoms, spin-polarised): from 31 s (18 k-points, light settings) to 99 s (24 k-points) on 4 vCPUs (Intel Xeon), summing to 3.4 min.", "PBEsol+U single point (24 atoms, 24 k-points, spin-polarised): 83 s on 16 vCPUs (Intel Xeon).", "PBEsol+U search for the lowest filling of the orbitals, 2 runs (24 atoms, 8 k-points, spin-polarised, light settings): 20 s to 2.0 min each on 4 vCPUs (Intel Xeon).", "PBEsol+U relaxation, 2 runs (24 atoms, spin-polarised): 2.7 min (24 k-points, 12 steps) and 4.5 min (120 k-points, 2 steps) on 16 vCPUs.", "PBEsol+U single point with band energies, 2 runs (24 atoms, 120 k-points, spin-polarised): 2.0 min (bands at 125 k-points) and 2.1 min (bands at 47 k-points) on 16 vCPUs.", "PBEsol+U DFPT Γ-point phonons, permittivity and Born charges with their ground state (24 atoms, 24 k-points, spin-polarised): 2.0 h on 16 vCPUs (AMD EPYC).", "Together these used 35 vCPU-hours."]}}